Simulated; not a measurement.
{"formula": "ScNbRu2", "space_group": "Fm-3m", "property": "optical response and colour of a metal", "method": {"name": "r²SCAN", "program": "dft", "known_error": "In our tests on 21 metals, its reflectance near 633 nm missed the measured one by 4 percentage points in the median, but by 19 to 28 in copper, TiN and AuAl₂, and in an earlier test by 38 in VN."}, "notes": ["The spectrum is that of independent particles, without local fields or spin–orbit coupling. The free electrons' damping isn't calculated, but taken as 0.1 eV. The transitions between bands are smeared by 0.1 eV, and their lifetimes, which would smooth peaks and dips, are left out.", "A reflectance is a flat surface's at normal incidence, and the colour is that of its mirror reflection in daylight. They and ε are means over polarisations. The film is free-standing and has that mean ε, and the sunlight is AM1.5G. The sphere is far smaller than the wavelength, and a value for a range is a mean over photon energy. The dip is the lowest clear local minimum from 390 to 750 nm, and its place is only rough.", "The lowest plasmon is taken as the first energy at which ε₁ rises through zero with an ε₂ under 2, or under 5 if that zero is sharp. The strongest peak of energy loss can lie far higher. Over 8 eV ε₁ often grazes zero, so the plasmon can be many eV wide, and another zero could have counted. Its energy hasn't been tested against measurement."], "structure": {"cell": {"a": 6.337}, "sites": [["Sc", "4a", 0, 0, 0], ["Nb", "4b", 0.5, 0.5, 0.5], ["Ru", "8c", 0.25, 0.25, 0.25]], "relaxed_in": "r²SCAN", "starting_structure": "a calculated one from the Materials Project"}, "values": {"unscreened_plasma_energy_of_free_electrons_eV": 2.86, "lowest_plasmon_eV": 11.19, "interband_onset_eV": null, "reflectance_percent": {"450 nm": 56, "550 nm": 55, "633 nm": 56, "650 nm": 56}, "permittivity_at_633_nm": {"ε1": 11, "ε2": 30}, "dip_in_reflectance": {"wavelength_nm": 520, "reflectance_percent": 53}, "interband_ε2": {"0.5 eV": 89, "0.75 eV": 47, "1 eV": 28, "1.25 eV": 27, "1.5 eV": 29, "2 eV": 30, "3 eV": 24, "5 eV": 14}, "colour_CIELAB": {"L*": 79, "a*": 2, "b*": 0, "C*": 2}, "sunlight_absorbed_by_an_opaque_piece_percent": 43, "daylight_through_a_10_nm_film_percent": 15, "absorption_of_a_small_sphere_in_water_um2_per_um3": {"400 to 700 nm": 8.5, "700 to 1350 nm": 3.6}, "mean_interband_ε2_from_800_to_2500_nm": 40}, "ground_state": {"method": "r²SCAN", "program": "dft", "energy_above_hull_meV_per_atom": 0, "magnetic_order": "none"}, "notes_on_the_results": {"notes": ["The mean ε₁ first rises through zero at 0.28 eV, but with an ε₂ of 134 that is too damped to count as a plasmon. The lowest zero that is sharp, or has little loss, is the plasmon at 11.19 eV.", "The mean ε₂ of the transitions between bands is already over 1 at 0.3 eV, the lowest energy that is looked at, so no onset is given. A clear window, in which it stays under 1 just above the plasmon, is looked for only where the plasmon lies under 5 eV.", "The absorption of a small sphere of it in water has no strong, clear peak between 0.5 and 5 eV, but rises to 37 μm² per μm³ by 5 eV. The sphere's plasmon needs ε₁ near −3.5 and a small ε₂."]}, "run_times": {"this_property": ["r²SCAN single point with independent-particle optics (4 atoms, 1,024 k-points, 40 empty bands, k·p interpolation between the k-points): 3.3 min on 4 vCPUs (AMD EPYC)."]}}